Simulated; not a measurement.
{"formula": "Sc6ZnP2S3", "space_group": "C2/m", "property": "relaxed structure and formation energy", "method": {"name": "r²SCAN", "program": "dft", "known_error": "On compounds other than oxides and halides in our tests, it missed measured formation enthalpies by 0.06 eV per atom and volumes by 1.6% on average. Its competing phases and elements may have used any of our builds. Put on one zero, their energies agreed within 0.13 meV per atom in nine of ten, but about one magnetic run in fifty ended in another state."}, "notes": ["A learned potential took the relaxation's first steps, and DFT finished it. No distortion of lower symmetry was looked for, except any that an order of spins or orbitals brings, so the crystal may be unstable against one.", "The hull is built from a list of measured and predicted phases of these elements, in the same method. Most of those were relaxed by a learned potential and then loosely by DFT, which in a few left the potential's cell as it was.", "In our tests the cohesive energies of 22 transition metals missed by 0.4 eV per atom on average, and a compound carries its elements' errors in proportion.", "The states at the Fermi level are averaged over about 0.1 eV.", "A label such as Sc1 counts that element's sites, in the structure's order.", "Our list of phases has no other structure of this formula, so none was compared."], "structure": {"cell": {"a": 16.396, "b": 3.697, "c": 7.566, "beta": 104.71}, "sites": [["Sc", "4i", 0.1684, 0, 0.0866], ["Sc", "4i", 0.1708, 0, 0.5753], ["Sc", "4i", 0.499, 0, 0.2599], ["Zn", "2a", 0, 0, 0], ["P", "4i", 0.3351, 0, 0.6698], ["S", "2c", 0, 0, 0.5], ["S", "4i", 0.3315, 0, 0.17]], "relaxed_in": "r²SCAN", "before_relaxation": {"source": "a calculated one from the Alexandria database", "space_group": "C2/m", "cell": {"a": 16.402, "b": 3.707, "c": 7.566, "beta": 104.77}, "sites": [["Sc", "4i", 0.1702, 0, 0.0874], ["Sc", "4i", 0.1707, 0, 0.5751], ["Sc", "4i", 0.4991, 0, 0.2636], ["Zn", "2a", 0, 0, 0], ["P", "4i", 0.3353, 0, 0.6708], ["S", "2c", 0, 0, 0.5], ["S", "4i", 0.3322, 0, 0.17]]}}, "values": {"formation_energy_eV_per_atom": -1.671, "energy_above_hull_meV_per_atom": 64, "cohesive_energy_eV_per_atom": 5.11, "band_gap_eV": 0.0, "states_at_fermi_level_per_eV_per_atom": 0.35, "unenhanced_sommerfeld_coefficient_mJ_per_K2_per_mol_of_atoms": 0.82, "density_g_per_cm3": 3.69, "volume_Å3_per_atom": 18.48, "magnetic_order": "none", "dimensions_of_bonding": 3, "is_polar": false, "nearest_neighbours_Å": {"Sc–S": 2.59, "Sc–P": 2.6, "Sc–Zn": 2.67}, "neighbours": {"Sc1": "3 S (1 at 2.59 and 2 at 2.68 Å), 2 P at 2.62 Å, 1 Zn at 2.67 Å and 12 Sc at 3.67 to 3.88 Å", "Sc2": "3 P (2 at 2.60 and 1 at 2.61 Å), 3 S (2 at 2.68 and 1 at 2.71 Å) and 12 Sc at 3.60 to 3.88 Å [ScP₃S₃ octahedron]", "Sc3": "3 S (2 at 2.59 and 1 at 2.66 Å), 1 P at 2.64 Å, 2 Zn at 2.70 Å and 11 Sc at 3.62 to 3.83 Å", "Zn": "6 Sc (2 at 2.67 and 4 at 2.70 Å) [octahedron, angles 86 to 94°]", "P": "6 Sc at 2.60 to 2.64 Å", "S1": "6 Sc (4 at 2.59 and 2 at 2.71 Å)", "S2": "6 Sc (1 at 2.59, 1 at 2.66 and 4 at 2.68 Å)"}, "shortest_distances_of_other_pairs_Å": {"Zn–Zn": 3.7}, "lowest_mixture_of_other_formulas": [{"formula": "Sc3PS2", "space_group": "Immm", "share_of_atoms": 0.5, "formation_energy_eV_per_atom": -2.025, "structure_is_from": "Alexandria"}, {"formula": "Sc2PS", "space_group": "R-3m", "share_of_atoms": 0.333, "formation_energy_eV_per_atom": -1.966, "structure_is_by_analogy": true}, {"formula": "ScZn", "space_group": "Pm-3m", "share_of_atoms": 0.167, "formation_energy_eV_per_atom": -0.407, "structure_is_from": "the Materials Project"}], "energy_above_that_mixture_meV_per_atom": 64}, "notes_on_the_results": {"notes": ["Through its 2 P and 3 S, Sc1 shares edges with 8 Sc, and corners with 9 Sc (Sc–S/P–Sc 90 to 179°). Through its 3 P and 3 S, Sc2 shares edges with 12 Sc, and corners with 6 Sc (Sc–P/S–Sc 176 to 180°). Through its 1 P and 3 S, Sc3 shares edges with 5 Sc, and corners with 10 Sc (Sc–S/P–Sc 90 to 180°). That count leaves out Zn.", "The formation energy is relative to hcp Sc (ferromagnetic in r²SCAN, unlike the real metal; the moments lower that metal by about 40 meV per Sc atom), hcp Zn, black P (measured enthalpies usually start from red P or else from white P, which lies higher) and orthorhombic S₈.", "No lower state came from starting with parallel or opposed spins."]}, "run_times": {"relaxation_and_ground_state": ["The learned potential PET-MAD, first guess at the structure, which DFT may not use (12 atoms): 10 s on 4 vCPUs (AMD EPYC).", "r²SCAN single point, 3 runs (12 atoms): from 19 s (160 k-points, light settings) to 22 s (36 k-points, spin-polarised) on 4 vCPUs (Intel Xeon), summing to 61 s.", "r²SCAN single point, 9 runs: from 4 s (12 atoms, 160 k-points, spin-polarised, light settings) to 39 s (24 atoms, 96 k-points, spin-polarised, light settings) on 16 vCPUs, summing to 2.1 min.", "r²SCAN relaxation (12 atoms, 200 k-points, 5 steps): 14 s on 16 vCPUs (Intel Xeon).", "r²SCAN single point with band energies (12 atoms, 240 k-points, bands at 282 k-points): 19 s on 16 vCPUs (Intel Xeon).", "Together these used 47 vCPU-minutes."]}}